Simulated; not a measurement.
{"formula": "Sr3Sc2O5Te", "space_group": "P4/mmm", "property": "surface energy and band edges", "of": {"face": "(1 0 2)", "termination": "half a plane of Sr, with O at 0.35 Å beneath it as cut"}, "method": {"name": "r²SCAN on a slab, with HSE06 for the band edges that are marked so", "program": "dft", "known_error": "In our tests on ten faces, ionisation energies were on average 0.4 eV off in HSE06 and 0.8 in r²SCAN, and up to 1.1 and 1.7 too low (MgO), and seven faces' affinities 0.3 and 0.4 eV off on average, and up to 0.9 and 1.2; the surface energy is untested."}, "notes": ["The band edges are the crystal's own, and leave out the face's states in the gap.", "The cut leaves half of one plane on each side, and a face that ends in a whole plane can have very different values.", "The cut breaks 13.9 Sr–O (2.55 to 3.02 Å), 7.0 Sr–Te (3.48 Å), 3.5 Sc–O (2.08 Å) and 3.5 Sc–Te (3.63 Å) bonds per nm², for the two new faces together.", "The slab is bare and stoichiometric. A learned potential (PET-OMat) chose its cut and starting positions, from which r²SCAN relaxed it, with its middle held. A reconstruction may have been missed.", "The values leave out spin–orbit coupling.", "The remaining notes are on the crystal's structure and ground state.", "The gap in r²SCAN is typically 20 to 30% too narrow, by our tests."], "caution": "Some of these results are doubtful; see the notes after them.", "structure": {"cell": {"a": 4.129, "c": 11.179}, "sites": [["Sr", "1a", 0, 0, 0], ["Sr", "2g", 0, 0, 0.3307], ["Sc", "2h", 0.5, 0.5, 0.1757], ["O", "1c", 0.5, 0.5, 0], ["O", "4i", 0, 0.5, 0.1974], ["Te", "1d", 0.5, 0.5, 0.5]], "relaxed_in": "r²SCAN", "starting_structure": "a calculated one, made by putting other elements into a structure from the Materials Project or the Crystallography Open Database and relaxing it with the learned potential PET-OMat", "slab": {"atoms": 132, "thickness_A": 19.9, "surface_cell": {"a": 8.26, "b": 13.9, "gamma": 90.0}}}, "values": {"surface_energy_J_per_m2": 0.84, "ionisation_energy_eV": 3.38, "electron_affinity_eV": 0.62, "ionisation_energy_hse06_eV": 3.58, "electron_affinity_hse06_eV": 0.4, "gap_at_face_eV": 1.68, "filled_surface_states_above_valence_top_eV": 0.52, "empty_surface_states_below_conduction_bottom_eV": 0.55, "tensile_surface_stress_averaged_over_directions_N_per_m": 1.2, "outer_atoms_move_out_from_slab_middle_A": {"Sr": -0.64}}, "ground_state": {"method": "r²SCAN", "program": "dft", "energy_above_hull_meV_per_atom": 14, "magnetic_order": "none"}, "notes_on_the_results": {"notes": ["The lowest of the face's empty states lies only 1.17 eV under the vacuum level, and so may reach well outside the face."]}, "run_times": {"this_property": ["The learned potential PET-OMat, first guess at the structure, which DFT may not use (11 atoms): 10 s on 4 vCPUs (AMD EPYC).", "The learned potential PET-OMat, screening and relaxations of candidate slabs, 3 runs (at most 128 atoms): from 2.9 min (1 face) to 5.8 min (12 faces) on 16 vCPUs, summing to 12 min.", "r²SCAN relaxation in a fixed cell (22 atoms, 9 k-points, cell with vacuum, 8 steps): 58 s on 4 vCPUs (Intel Xeon).", "r²SCAN relaxation in a fixed cell, 4 runs (cell with vacuum): from 12 s (44 atoms, 9 k-points, 7 steps) to 2.5 min (110 atoms, 4 k-points, 17 steps) on 16 vCPUs (AMD EPYC), summing to 5.6 min.", "r²SCAN single point, 5 runs: from 18 s (22 atoms, 9 k-points, cell with vacuum) to 59 s (44 atoms, 16 k-points, cell with vacuum) on 4 vCPUs (Intel Xeon), summing to 3.0 min.", "r²SCAN single point, 5 runs: from 9 s (22 atoms, 44 k-points) to 2.3 min (110 atoms, 4 k-points, cell with vacuum) on 16 vCPUs, summing to 4.6 min.", "r²SCAN single point with band energies, 2 runs (cell with vacuum): 27 s (44 atoms, 16 k-points, bands at 17 k-points) and 2.2 min (132 atoms, 6 k-points, bands at 14 k-points) on 16 vCPUs (AMD EPYC).", "r²SCAN single point with band energies, 2 runs (11 atoms, bands at 1 k-point): 11 s (36 k-points) and 12 s (50 k-points) on 4 vCPUs (Intel Xeon).", "HSE06 single point with band energies (11 atoms, 50 k-points, bands at 2 k-points): 10 s on 16 vCPUs (AMD EPYC).", "HSE06 single point, 2 runs (cell with vacuum): 69 s (22 atoms, 9 k-points) and 99 s (88 atoms, 2 k-points) on 16 vCPUs.", "Together these used 7.7 vCPU-hours.", "These runs were for 3 cuts of its faces together."]}}